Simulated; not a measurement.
{"material": "amorphous Al₃₈K₂₅Ca₂₁Si₁₆ oxide", "nominal_atomic_percent": {"Al": 17.08, "Ca": 9.44, "K": 11.24, "O": 55.06, "Si": 7.19}, "how_its_cells_were_made": "The learned potential PET-MAD-S 1.6 cooled 6 melts of about 99 atoms (starting temperature 3500 to 4200 K) at 78 to 93 K/ps, with its pressure corrected to DFT's, to 45% of their starting temperature, and then to 300 K in a few ps. VASP, in r²SCAN+rVV10 without spin, then relaxed each glass's atoms and volume at 0 K. Springs kept the hot anions from pairing. So fast a quench leaves more disorder than a real glass has, and the composition may really crystallise or unmix.", "cell": "Number 1 of 6. One cell's values scatter about the glass's.", "atoms_in_the_cell": {"Al": 17, "Ca": 9, "K": 11, "O": 54, "Si": 7}, "structure": {"method": "A learned potential's quench, last relaxed in r²SCAN+rVV10 by our DFT code.", "cubic_cell_side_angstrom": 11.351, "positions_angstrom": {"Al": [[7.17, 4.9, 7.92], [3.21, 9.25, 5.89], [4.71, 10.37, 10.36], [9.82, 7.93, 4.09], [0.88, 10.78, 7.45], [3.33, 10.6, 1.97], [4.59, 11.06, 4.12], [2.49, 8.33, 8.65], [0.98, 5.97, 3.89], [11.05, 0.56, 9.78], [9.24, 9.78, 6.49], [4.39, 3.81, 7.67], [8.61, 3.2, 3.47], [0.63, 8.39, 1.99], [7.63, 0.43, 4.32], [7.24, 6.09, 4.64], [10.87, 8.63, 10.27]], "Ca": [[5.5, 2.32, 9.72], [3.6, 7.72, 3.42], [6.15, 3.25, 5.06], [0.35, 7.76, 6.42], [5.99, 0.25, 6.86], [3.09, 1.1, 7.85], [1.21, 11.1, 4.13], [1.73, 10.05, 10.89], [6.93, 0.59, 0.93]], "K": [[2.69, 2.34, 0.76], [9.69, 4.77, 6.04], [10.33, 11.24, 1.73], [2.16, 6.13, 0.2], [10.1, 1.57, 6.27], [8.15, 10.38, 9.49], [0.95, 4.66, 8.59], [2.86, 2.76, 4.56], [5.64, 6.85, 10.31], [7.05, 8.79, 2.24], [9.37, 5.94, 0.63]], "O": [[2.68, 6.74, 7.89], [9.6, 3.53, 10.53], [1.54, 7.04, 2.64], [0.42, 8.07, 0.3], [5.89, 0.78, 4.46], [4.32, 10.56, 5.79], [7.63, 2.7, 2.03], [9.92, 1.53, 8.85], [10.53, 3.41, 1.6], [10.54, 10.46, 7.49], [5.04, 2.35, 6.85], [8.05, 10.95, 5.88], [1.14, 4.33, 3.28], [1.96, 6.15, 5.38], [10.26, 3.23, 4.08], [3.23, 3.1, 8.74], [10.24, 6.63, 7.69], [1.7, 9.87, 1.9], [10.83, 6.54, 4.53], [7.74, 6.31, 8.73], [9.37, 7.86, 9.92], [1.27, 0.19, 9.02], [11.34, 1.58, 11.19], [7.01, 5.22, 6.19], [4.61, 9.74, 2.89], [3.62, 11.06, 0.31], [6.22, 10.08, 11.17], [0.76, 1.69, 2.97], [8.06, 2.1, 4.72], [4.22, 6.33, 1.62], [3.27, 0.5, 3.24], [5.19, 3.9, 2.83], [8.27, 3.5, 8.2], [5.73, 6.37, 3.69], [8.16, 7.5, 4.31], [5.67, 4.44, 8.7], [5.47, 2.48, 0.59], [0.86, 8.45, 9.17], [7.87, 4.7, 3.79], [8.43, 8.62, 7.55], [3.98, 4.91, 6.38], [1.41, 0.58, 6.24], [4.04, 7.66, 5.89], [0.82, 4.12, 11.03], [3.63, 8.98, 9.82], [6.5, 5.05, 1.19], [10.29, 9.12, 5.27], [2.19, 9.48, 7.31], [7.64, 1.7, 10.16], [7.98, 11.18, 2.75], [2.1, 9.11, 4.61], [10.65, 10.37, 10.55], [10.37, 8.6, 2.57], [4.9, 0.17, 9.0]], "Si": [[5.36, 5.54, 2.36], [3.23, 6.34, 6.38], [10.98, 3.16, 0.03], [8.8, 2.57, 9.44], [0.08, 3.13, 2.98], [6.27, 3.44, 1.59], [8.97, 7.33, 8.41]]}}, "density": {"method": "The volume that VASP's r²SCAN+rVV10 gave after the learned potential's quench.", "known_error": "It was 4% from the measured density (root mean square) in 45 oxide glasses and dense films.", "g_per_cm3": 2.62}, "thermal_conductivity": {"method": "Calculated by the harmonic theory of Allen and Feldman, in r²SCAN+rVV10 without spin, by our plane-wave PAW DFT code. That relaxed the cell's atoms again at its volume, to 0.003 eV/Å, and found its force constants by perturbation theory, at 500 eV and Γ. They were interpolated to 4×4×4 wavevectors, with the long-ranged forces of the Born charges. A mode's diffusivity sums its couplings to the others by the heat flux, and we gave that sum's delta function a Gaussian's standard deviation of 1.2 meV, which is four spacings of the lower half of the modes. The modes have Bose–Einstein statistics, and the structure is frozen at every temperature. Anharmonicity, the long free paths of sound waves, any electrons' heat and a film's interfaces are left out.", "known_error": "It usually reads low, and it failed its check on films. For about 55 bulk oxide glasses at room temperature, it gave a median 0.8 of the measured value, and 0.65 to 1.1 for eight in ten. About a quarter of those were measured as diffusivities, which we multiplied by our own heat capacities. For 19 oxide and nitride films the median was 0.8 too, but that range was 0.5 to 1.6, and it predicted the changes between one laboratory's films no better than assuming none. In–Zn and In–Ga–Zn oxides read 0.45 to 0.75, and no oxide of Hf or Zr could be checked. Other temperatures are nearly unchecked, and the cold values can be much lower still, as Si₃N₄'s was at 100 K.", "cautions": ["Some of these results are doubtful; see the notes after them."], "at_300_k_w_per_m_k": 0.788, "along_x_y_and_z_at_300_k_w_per_m_k": [0.717, 0.79, 0.857], "by_temperature_w_per_m_k": {"100 K": 0.44, "150 K": 0.586, "200 K": 0.68, "250 K": 0.743, "300 K": 0.788, "400 K": 0.844, "500 K": 0.876, "600 K": 0.896}, "notes_on_the_results": {"cautions": ["In this cell, some interpolated modes away from Γ are imaginary, and are left out."]}}, "dielectric_response": {"method": "Perturbation theory in r²SCAN+rVV10 by our DFT code, on a shifted 2×2×2 mesh, with the ions' part from the harmonic modes at Γ. One soft mode can dominate that part in a cell.", "known_error": "These weren't themselves checked against measurements. In 356 oxide cells both constants were a median 2% above those of a method in VASP, whose static constant erred by about 25% against measured oxides. That one was 1.6 to 1.8 times too high for five of nine films with much La or Zr, and only 0.4 to 0.6 of the four highest measured constants, those of Nb₂O₅, SrTa₂O₆, LaLuO₃ and a bismuth borate.", "electronic_dielectric_constant": 2.53, "static_dielectric_constant": 9.39, "mean_born_charges_e": {"Al": 2.44, "Ca": 2.23, "K": 1.18, "O": -1.75, "Si": 2.89}}, "run_times": ["r²SCAN+rVV10 relaxation, perturbation theory with a field and Allen–Feldman sums in our DFT code (98 atoms): 453 s on 16 vCPUs (AMD EPYC)."]}